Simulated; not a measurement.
{"material": "amorphous Si₇₉C₁₃H₈ at 2.347 g/cm³", "family": "covalent amorphous films", "design": {"base": "Si", "second": "H", "second_percent": 8, "third": "C", "third_percent": 13, "fourth": null, "fourth_percent": 0, "packing": 100}, "nominal_atomic_percent": {"C": 13.0, "H": 8.0, "Si": 79.0}, "method": "One cell of this glass, which learned potentials quenched from the melt and DFT then relaxed. One cell's values scatter about the glass's. Springs hindered gas molecules from forming while it was hot, and where there is Si they also hinder any O from bonding to C or H. The density is an input. So fast a quench leaves far more dangling bonds than a real film has, and the composition may really crystallise or unmix. VASP then calculated the cells in r²SCAN+rVV10 at one k-point, without spin. A cell counts as relaxed if no force is over 0.15 eV/Å. A learned potential proposes how the ions follow a strain or a field, and directions in which it slides are pinned. That can leave one cell's modulus a fifth too high. The moduli are Voigt's averages, an upper bound. Neighbours are counted within 0.4 Å of the sum of their covalent radii but not across four-membered rings, and their means are over the atoms other than hydrogen. The mean bond length averages each kind of bond's median, and leaves out bonds to hydrogen. The formation energy is from the elements' crystals and molecules, whose runs had their own cutoff and k-meshes, with no correction. The electrons' responses are plain r²SCAN's. The spectrum is of independent electrons on a finer mesh, with the empty bands raised by HSE06's shift. The index is at 633 nm, from ε∞ in a finite field, with that spectrum's dispersion. A defect's absorption can pull a cell's index below √ε∞.", "check_against_measurements": {"summary": "Against measurements on deposited films, at their measured densities, this method's mean error, and its root-mean-square error in a change, were: Young's modulus 15% high and 31% (9 cases, and 4 with no value); index 31% high and 76% (10 cases, and 7 with no value); dielectric constant κ 4% low and 23% (13 cases, and 1 with no value). Over amorphous materials of all sorts, they were 1% high and 2% for 50 bond lengths, and 1% high and 13% for 53 coordination numbers. The index did no better than predicting no change. No formation energy or thermal conductivity was compared.", "properties": {"Young's modulus": {"bar": "missed, with an error in a change of 31%, against a bar of 22% and 143% for predicting no change", "least_change_taken_as_resolved": "37%"}, "dielectric constant κ": {"bar": "missed, with an error in a change of 23%, against a bar of 15% and 40% for predicting no change", "least_change_taken_as_resolved": "27%"}, "mean bond length": {"bar": "missed, with an error in a change of 2.7% among films, against a bar of 2% and 22% for predicting no change", "least_change_taken_as_resolved": "4%"}, "mean coordination number": {"bar": "missed, with an error in a change of 13% (15% among films), against a bar of 10% and 69% for predicting no change", "least_change_taken_as_resolved": "17%"}}, "failed": {"refractive index": "an error in a change of 76%, against a bar of 3.5% and 18% for predicting no change"}}, "atoms_in_the_cell": {"C": 14, "H": 8, "Si": 83}, "density_g_per_cm3": 2.347, "youngs_modulus_gpa": 131.604, "mean_coordination": 3.979, "mean_bond_length_angstrom": 2.23, "formation_energy_ev_per_atom": 0.25, "pressure_gpa": -0.173, "bulk_modulus_gpa": 84.261, "shear_modulus_gpa": 53.08, "electronic_dielectric_constant": 13.215, "hse06_gap_between_levels_at_gamma_ev": 0.74, "failures": [], "structure_from_the_learned_potential": {"cubic_cell_side_angstrom": 12.105, "positions_angstrom": {"C": [[11.808, 3.983, 4.699], [3.293, 2.474, 0.216], [2.012, 2.878, 3.047], [10.962, 2.0, 2.564], [0.482, 5.106, 1.816], [3.34, 5.761, 3.26], [6.97, 0.236, 3.983], [5.617, 0.803, 1.336], [10.899, 2.489, 1.074], [8.222, 11.607, 1.014], [9.616, 4.946, 2.653], [5.998, 1.178, 11.973], [7.751, 2.497, 1.957], [9.795, 11.736, 0.966]], "H": [[0.081, 10.451, 0.772], [9.489, 12.02, 3.668], [10.416, 9.201, 1.712], [7.593, 11.505, 4.299], [9.348, 0.517, 6.501], [7.235, 1.083, 4.622], [6.347, 10.706, 11.366], [5.226, 1.729, 1.804]], "Si": [[11.177, 9.261, 4.823], [1.328, 10.781, 9.703], [10.568, 1.369, 6.34], [8.871, 8.735, 5.037], [6.671, 11.786, 7.969], [5.836, 7.742, 3.98], [4.186, 9.147, 7.325], [7.149, 6.512, 9.703], [2.267, 6.967, 4.294], [4.195, 6.804, 7.262], [7.023, 6.613, 0.01], [1.042, 0.491, 0.117], [6.672, 3.91, 2.927], [1.164, 4.204, 5.915], [8.849, 6.489, 1.667], [2.961, 3.031, 4.725], [9.493, 3.136, 2.098], [5.833, 5.882, 5.809], [9.477, 9.74, 8.914], [2.268, 3.789, 9.505], [2.526, 1.612, 1.724], [0.15, 10.942, 3.508], [5.931, 4.752, 0.847], [3.398, 8.938, 3.911], [4.049, 11.956, 2.139], [5.325, 1.699, 7.478], [10.542, 4.906, 11.047], [2.539, 7.74, 10.897], [2.968, 11.404, 11.288], [4.15, 7.297, 2.285], [0.714, 8.054, 7.489], [7.278, 9.781, 6.519], [7.274, 0.682, 2.199], [10.741, 10.134, 0.595], [3.95, 1.102, 5.669], [11.402, 5.199, 3.314], [5.2, 9.694, 5.271], [8.002, 4.531, 8.73], [4.271, 1.332, 11.207], [7.94, 8.286, 2.968], [7.239, 11.896, 11.486], [10.176, 3.632, 5.629], [7.067, 2.81, 0.164], [11.378, 5.713, 9.01], [9.684, 5.292, 7.322], [10.783, 0.954, 12.089], [3.334, 5.52, 10.624], [4.613, 4.616, 4.172], [0.239, 6.983, 1.437], [11.329, 9.755, 7.138], [1.611, 2.633, 11.438], [0.297, 0.561, 5.081], [3.61, 1.949, 9.063], [8.524, 4.739, 4.198], [5.513, 9.97, 9.054], [12.08, 7.36, 3.769], [2.24, 4.614, 2.25], [0.453, 7.776, 9.752], [2.216, 8.175, 1.082], [2.004, 6.351, 6.477], [2.279, 10.247, 2.339], [2.053, 12.098, 6.459], [6.035, 4.001, 7.577], [11.624, 1.822, 8.375], [0.275, 2.467, 3.725], [1.591, 0.72, 8.621], [10.542, 0.146, 2.648], [5.164, 11.834, 4.228], [7.578, 9.763, 1.214], [7.409, 8.628, 8.618], [10.409, 6.978, 0.042], [4.237, 9.403, 10.996], [2.023, 10.02, 7.55], [5.688, 8.51, 0.587], [8.749, 3.382, 10.615], [8.498, 11.865, 9.475], [12.019, 3.874, 0.448], [3.697, 4.265, 0.464], [10.668, 8.841, 10.74], [5.059, 5.619, 9.077], [9.971, 1.495, 9.968], [8.272, 6.507, 5.763], [0.457, 3.92, 8.116]]}}, "structure_relaxed_by_dft": {"cubic_cell_side_angstrom": 12.105, "positions_angstrom": {"C": [[11.76, 3.963, 4.723], [3.271, 2.511, 0.274], [1.991, 2.803, 3.103], [10.947, 2.029, 2.553], [0.464, 5.076, 1.842], [3.209, 5.623, 3.475], [6.985, 0.258, 3.99], [5.606, 0.85, 1.341], [10.882, 2.53, 1.039], [8.249, 11.715, 0.995], [9.606, 4.97, 2.644], [5.989, 1.285, 11.97], [7.722, 2.554, 1.955], [9.828, 11.827, 0.979]], "H": [[0.057, 10.622, 0.697], [9.538, 12.017, 3.706], [10.737, 9.211, 1.83], [7.597, 11.495, 4.261], [9.32, 0.377, 6.442], [7.302, 1.077, 4.651], [6.268, 10.896, 11.36], [5.199, 1.764, 1.828]], "Si": [[11.139, 9.166, 4.862], [1.698, 10.766, 9.549], [10.508, 1.27, 6.281], [8.796, 8.655, 4.974], [6.654, 11.743, 7.955], [5.651, 8.25, 2.663], [4.012, 9.111, 7.331], [7.163, 6.514, 9.677], [2.284, 6.98, 4.453], [4.199, 6.765, 7.316], [7.093, 6.629, 12.077], [1.035, 0.464, 0.17], [6.629, 3.927, 2.94], [1.146, 4.192, 5.937], [8.909, 6.484, 1.602], [2.928, 2.987, 4.79], [9.49, 3.153, 2.079], [5.813, 5.617, 6.019], [9.569, 9.747, 8.973], [2.195, 3.82, 9.508], [2.507, 1.579, 1.759], [0.14, 10.887, 3.516], [5.879, 4.889, 0.901], [3.648, 8.83, 3.846], [4.064, 11.986, 2.188], [5.271, 1.642, 7.55], [10.607, 4.975, 10.977], [2.731, 7.849, 11.006], [3.046, 11.407, 11.348], [3.969, 6.782, 2.234], [0.42, 7.399, 8.077], [7.221, 9.705, 6.431], [7.278, 0.724, 2.194], [10.682, 10.148, 0.658], [3.948, 1.133, 5.704], [11.385, 5.199, 3.341], [5.1, 9.819, 5.395], [7.935, 4.473, 8.766], [4.247, 1.376, 11.248], [8.032, 8.341, 2.819], [7.237, 12.01, 11.49], [10.081, 3.506, 5.551], [7.028, 2.913, 0.181], [11.178, 5.604, 8.747], [9.497, 5.111, 7.203], [10.811, 0.983, 12.077], [3.246, 5.563, 10.671], [4.597, 4.533, 4.278], [0.317, 6.955, 1.468], [11.602, 9.322, 7.178], [1.614, 2.647, 11.451], [0.287, 0.539, 5.058], [3.519, 1.933, 9.099], [8.481, 4.721, 4.158], [5.471, 9.951, 9.01], [0.024, 7.342, 3.778], [2.173, 4.533, 2.346], [0.794, 8.668, 10.025], [2.314, 8.101, 1.149], [2.001, 6.318, 6.643], [2.376, 10.184, 2.405], [2.038, 0.084, 6.443], [5.93, 3.927, 7.749], [11.505, 1.778, 8.341], [0.233, 2.455, 3.737], [1.467, 0.752, 8.603], [10.556, 0.175, 2.649], [5.162, 11.893, 4.284], [8.11, 9.78, 0.923], [7.442, 8.632, 8.569], [10.539, 6.995, 0.053], [4.406, 9.481, 11.058], [1.86, 10.068, 7.323], [6.069, 8.741, 0.435], [8.763, 3.435, 10.667], [8.481, 11.869, 9.473], [12.039, 3.886, 0.433], [3.633, 4.325, 0.52], [10.701, 8.88, 10.855], [5.011, 5.659, 9.184], [9.92, 1.512, 9.988], [8.144, 6.437, 5.728], [0.393, 3.831, 8.09]]}}, "run_times": ["melt and quenches on learned NEPs in LAMMPS, and an anneal on PET-MAD-S 1.6, 6 runs (105 to 108 atoms): 4,857 to 6,970 s each on 4 vCPUs (AMD EPYC).", "r²SCAN+rVV10 relaxation in VASP, 6 runs (105 to 108 atoms): 425 to 1,924 s each on 16 vCPUs (AMD EPYC).", "r²SCAN response to a field in VASP (105 atoms): 2,877 s on 16 vCPUs (AMD EPYC).", "r²SCAN+rVV10 force constants in VASP (105 atoms): 1,168 s on 16 vCPUs (AMD EPYC).", "r²SCAN+rVV10 elastic constants in VASP, 6 runs (105 to 108 atoms): 952 to 1,846 s each on 16 vCPUs (AMD EPYC).", "HSE06 levels in VASP, 4 runs (105 to 108 atoms): 110 to 285 s each on 16 vCPUs (AMD EPYC).", "r²SCAN optical spectrum in VASP, 4 runs (105 to 108 atoms): 530 to 710 s each on 16 vCPUs (AMD EPYC).", "r²SCAN response to a field in VASP, with no result, 3 runs: 83 to 116 s each on 16 vCPUs (AMD EPYC)."]}